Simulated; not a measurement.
{"formula": "TaV2Se4S2", "space_group": "P3m1", "property": "magnetic moments under pressure", "method": {"name": "r²SCAN+rVV10, from cells of slightly less and more volume with the shape and atoms relaxed, at 0 K", "program": "dft", "known_error": "In our tests of r²SCAN on three strongly magnetic metals, the net moment's fall with pressure was within 12% of the measured one in two of them, but three times too small in YFe₂, and in 29 crystals whose d ln m/d ln V was 1 or more, another meta-GGA found no magnetic order in half, and typically differed by a factor of two in the rest."}, "notes": ["Its molecules, chains or layers are only weakly bound to one another, so the modulus, and any slope per GPa, is rough.", "The values leave out spin–orbit coupling.", "The remaining notes are on the crystal's structure and ground state.", "Without a U, r²SCAN+rVV10 can turn an insulating sulfide or selenide with moments into a metal, as r²SCAN did GaV₄S₈ in our tests, though most such metals had no gap in HSE06 either.", "r²SCAN+rVV10 can give a metal moments that are too large, or that the real one lacks, and can choose the wrong order."], "caution": "Some of these results are doubtful; see the notes after them.", "values": {"log_moment_slope_with_log_volume": 0.51, "hydrostatic_bulk_modulus_GPa": 32.2}, "structure": {"cell": {"a": 3.33, "c": 19.511}, "sites": [["Ta", "1a", 0, 0, 0], ["V", "1a", 0, 0, 0.3485], ["V", "1b", "1/3", "2/3", 0.6772], ["Se", "1a", 0, 0, 0.596], ["Se", "1a", 0, 0, 0.7582], ["Se", "1b", "1/3", "2/3", 0.2674], ["Se", "1b", "1/3", "2/3", 0.4296], ["S", "1b", "1/3", "2/3", 0.0797], ["S", "1b", "1/3", "2/3", 0.9202]], "relaxed_in": "r²SCAN+rVV10", "starting_structure": "a calculated one from the Alexandria database"}, "ground_state": {"method": "r²SCAN+rVV10", "program": "dft", "energy_above_hull_meV_per_atom": 34, "magnetic_order": "ferrimagnetic", "kind_of_order_is_decided_in_this_method": false}, "notes_on_the_results": {"notes": ["With 2% less and more volume (steps of 0.02 in ln V), and the shape and atoms relaxed, in the same magnetic order, the pressure changes by +0.73 and −0.56 GPa, which is a bulk modulus of 32.2 GPa. Each 1% of volume changes a by 0.12% and c by 0.76%.", "The integral of the spin density's size, which is 0.42 μB per atom, changes by −1.14% when squeezed and by +0.91% when stretched, so d ln m/d ln V is 0.51. The net moment changes by −0.009 and +0.005 μB per formula unit.", "Its elastic constants didn't settle whether the structure is mechanically stable, and these results are for it with its symmetry kept.", "The remaining notes are on the crystal's structure and ground state.", "The magnetic order is undecided, since the lowest states are too close to rank with confidence."]}, "run_times": {"this_property": ["r²SCAN+rVV10 relaxation in a fixed cell, 5 runs (9 atoms, 450 k-points, spin-polarised): from 19 s to 50 s (both of those: 3 steps) on 16 vCPUs, summing to 2.8 min."]}}